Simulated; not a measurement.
{"formula": "FeSnSbO6", "space_group": "P-31c", "property": "Mössbauer parameters", "of": {"nucleus": "121Sb"}, "method": {"name": "r²SCAN", "program": "dft", "known_error": "In our tests its isomer shifts missed 16 measured ones by 0.5 mm/s on average, and its quadrupole couplings missed 83 measured ones of various elements, three of them Sb's, by 10% in the median."}, "notes": ["The parameters are for atoms at rest. Velocities are for the γ ray of 37.13 keV. They are calculated without the U, on the structure and in the magnetic order that r²SCAN+U gave. The coupling is eQVzz, for the ground level's tabulated quadrupole moment Q of −543 mb (Stone, IAEA, INDC(NDS)-0833, 2021).", "The hyperfine field rests on the calculated magnetic order, leaves out its orbital and dipolar parts, and isn't given as a value. At Sb in Pd₂MnSb it was 15% too large (Phys. Rev. C 13, OSTI 7362589).", "The isomer shift is against InSb, from the density at the nucleus by a straight line that is fitted to the measured shifts of 16 sites. In our tests that line put InSb itself at +0.47 mm/s, and not at zero. How well it ranks similar crystals hasn't been tested.", "Spin–orbit coupling is left out, which can move the gradients at and beside Sn and Sb. In our tests it moved some heavy elements' by next to nothing, and Bi's in Bi₂Se₃ by over half.", "The gradients are those of the magnetic state, whose order, uneven filling of the orbitals or slight distortion can give a site a gradient or an asymmetry that the structure's symmetry forbids.", "The remaining notes are on the crystal's structure and ground state.", "In our tests on oxides, the gap in r²SCAN with a U missed measured ones by 0.5 eV on average, and was about as often too wide as too narrow.", "r²SCAN+U can choose the wrong magnetic order, or give one to a crystal that really has none."], "values": {"sites": {"Sb": {"isomer_shift_mm_per_s": 7.86, "quadrupole_coupling_mm_per_s": -2.1, "Vzz_1e21_V_per_m2": 4.8, "asymmetry": 0, "Vzz_axis": "along c", "contact_hyperfine_field_T": null}}}, "structure": {"cell": {"a": 5.193, "c": 8.752}, "sites": [["Fe", "2b", 0, 0, 0], ["Sn", "2c", "1/3", "2/3", 0.25], ["Sb", "2d", "2/3", "1/3", 0.25], ["O", "12i", 0.0108, 0.3428, 0.6274]], "relaxed_in": "r²SCAN+U (U = 2.5 eV on Fe)", "starting_structure": "a calculated one from the Alexandria database"}, "ground_state": {"method": "r²SCAN+U", "program": "dft", "energy_above_hull_meV_per_atom": 122, "magnetic_order": "antiferromagnetic"}, "notes_on_the_results": {"notes": ["At Sb the calculation gives a contact hyperfine field of zero.", "By Löwdin's projections, Sb's valence shell holds 0.99 s and 1.77 p electrons, of which the p orbital along the axis of Vzz holds 0.58 electrons, and the two across it 0.59 each on average. These counts move charge from anions to cations, so they compare only between sites with like neighbours, and to about 0.03 electron. In our tests an imbalance of under 0.2 electron followed the gradient poorly. In a few test crystals an s electron was worth about −19 mm/s of shift, and a p electron +1.", "The remaining notes are on the crystal's structure and ground state.", "The crystal lies 122 meV per atom above another structure of this formula, one built by analogy with a form of CrSnSbO₆, in space group P4_2nm."]}, "run_times": {"this_property": ["r²SCAN single point (18 atoms, 48 k-points, spin-polarised): 18 s on 4 vCPUs (Intel Xeon).", "r²SCAN single point (18 atoms, 245 k-points, spin-polarised): 14 s on 16 vCPUs (Intel Xeon).", "r²SCAN single point with electric field gradients (18 atoms, 245 k-points, spin-polarised): 25 s on 16 vCPUs (Intel Xeon).", "r²SCAN single point (18 atoms, 245 k-points, spin-polarised): 35 s on 16 vCPUs (Intel Xeon).", "Together these used 21 vCPU-minutes."]}}